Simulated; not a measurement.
{"title": "HF breaking the Si–O back bond of (*NH)(*O)SiF₂, on amorphous Si₂N₂O with 1.7 NH₂, 3.4 OH and 3.4 NH per nm² (after 1 HF), at site 1", "sort": "cleavage of a back bond", "process": "chemical etching, by neutral molecules or atoms in a vacuum, with no ions, light or solvent", "equation": "(*NH)(*O)SiF₂ + HF(g) → (*NH)SiF₃ + *OH", "notation": "A star marks an atom that is bound to the rest of the solid, a dot a dangling bond, and (g) one molecule or atom in the gas.", "surface": "amorphous Si₂N₂O with 1.7 NH₂, 3.4 OH and 3.4 NH per nm². On the reacting Si atom, F took the place of OH. The surface had already been through (*NH)₂(*O)SiF + HF(g) → (*NH)(*O)SiF₂ + *NH₂. Each earlier step gave the lowest such product that a search found, whatever its barrier. The values are those of this slab's site 1 alone, and a glass's other sites can differ widely, even with the same formula.", "molecules": ["HF, hydrogen fluoride"], "series": [{"series": "A molecule breaks one of a surface atom's bonds (the proton's relay: none; the surface: amorphous Si₂N₂O with 1.7 NH₂, 3.4 OH and 3.4 NH per nm²; the site: 1; the bond: to *O (a back bond); the atom's end groups: F₂; the atom's bonds to the solid: 2; the earlier steps: 1 × HF)", "what_changes": "the etchant", "here": "HF"}, {"series": "A molecule breaks one of a surface atom's bonds (the etchant: HF; the surface: amorphous Si₂N₂O with 1.7 NH₂, 3.4 OH and 3.4 NH per nm²; the site: 1; the bond: to *O (a back bond); the atom's end groups: F₂; the atom's bonds to the solid: 2; the earlier steps: 1 × HF)", "what_changes": "the proton's relay", "here": "none"}, {"series": "A molecule breaks one of a surface atom's bonds (the etchant: HF; the proton's relay: none; the surface: amorphous Si₂N₂O with 1.7 NH₂, 3.4 OH and 3.4 NH per nm²; the site: 1; the atom's end groups: F₂; the atom's bonds to the solid: 2; the earlier steps: 1 × HF; the kind of bond: one to the solid)", "what_changes": "the bond", "here": "to *O (a back bond)"}, {"series": "A molecule breaks one of a surface atom's bonds (the etchant: HF; the proton's relay: none; the atom's end groups: F₂; the atom's bonds to the solid: 2; the earlier steps: 1 × HF; the kind of bond: one to the solid)", "what_changes": "the surface and its site, and where an atom has unlike bonds the one that breaks", "here": "amorphous Si₂N₂O with 1.7 NH₂, 3.4 OH and 3.4 NH per nm²; site 1; (*NH)(*O)SiF₂; bond to *O (a back bond)"}, {"series": "A molecule breaks one of a surface atom's bonds (the etchant: HF; the proton's relay: none; the surface: amorphous Si₂N₂O with 1.7 NH₂, 3.4 OH and 3.4 NH per nm²; the site: 1; the atom's end groups at first: F; the kind of bond: one to the solid; the earlier steps' gas: HF)", "what_changes": "the number of earlier steps on that atom, and where an atom has unlike bonds the one that breaks", "here": "1, (*NH)(*O)SiF₂, bond to *O (a back bond)"}], "method": {"slab": "The slab was cut from a glass that learned NEP potentials quenched from the melt, and that r²SCAN+rVV10 relaxed to zero stress. Its lower part is held, and the cut bonds there are capped with H. The learned PET-MAD-S 1.6 annealed both the glass and the slab's top, and r²SCAN+rVV10 then chose among several forms. For this record DFT relaxed all but the 43 held atoms of the slab's 116 (Si₃₅N₃₈H₂₄O₁₇F₂), in a periodic cell of 10.92 by 10.79 Å at 90° (1.18 nm²) that is 27.5 Å high. The cell's sides and the held atoms' places were set beforehand, with our DFT code, another plane-wave PAW code.", "dft": "Plane-wave PAW DFT in VASP 6.6.1, with a cutoff of 500 eV, the Γ point alone, Gaussian smearing of 0.01 eV and a dipole correction. Each gas is one molecule in a box, at the same cutoff. The PAW datasets are VASP's F_GW_new, H_GW, N_GW_new, O_GW_new and Si, whose projectors are applied in real space on slabs. Structures were converged on r²SCAN+rVV10's own forces, to 0.03 eV/Å unless a doubt says otherwise, by our optimiser, in which a learned potential only chooses the next point. Each energy is then a single point from a fresh start, with its total moment held at a whole number. Where a closed shell on a slab had orbitals that polarise easily, or a narrow gap, a start with opposed moments was tried too, and a triplet if that won, if the gap was narrow or, in r²SCAN+rVV10, if one atom had filled and empty levels close together. A molecule with a small gap was tried at other total moments. Other methods began from r²SCAN+rVV10's moments, and on a slab kept an open shell's total. The lowest state is given, and that search can miss a lower one. The values in HSE06-D3(BJ), rev-vdW-DF2 and RPBE are such single points on r²SCAN+rVV10's structures, and not those methods' own minima or saddles. RPBE has no dispersion term, so can put a state that dispersion binds, as it does a large adsorbed molecule, far too high. Short launches in RPBE start each run, seed its spins, and print the charges of r²SCAN+rVV10's orbitals, which they then hold still. Their energies and forces, of which VASP can warn, aren't used. HSE06's exact exchange is on VASP's coarser grid (PRECFOCK = Fast), which by an estimate puts about 1% of such cases off by 0.02 to 0.05 eV, or over 10% of a small value.", "search": "Paths were searched with the potential PET-MAD (PET-MAD-S 1.6, learned from r²SCAN without spin), with D3(BJ) added. From 1 choice of reacting atoms it relaxed 162 poses with the bonds half made, tried to climb from 15 of them to saddles, and drove the bonds from 42 other starts, and found 4 paths, repeats included. 5 of the lowest paths were then tried in DFT. The record gives one that runs downhill from the gas if there is one, and otherwise the lowest, preferring those without side reactions. Each saddle has a negative curvature in DFT, and was followed down on both sides. A lower path, or another reaction altogether, may exist. Any barrier between the gas and the path's start wasn't searched for in DFT. Beside those counts, a second search from 28 new starts, with another learned potential, offered DFT two further paths. The path that is given came from it. The lowest product was also sought by a second search, from new starts. Adsorbed forms were then sought again, by 228 relaxations on PET-MAD, this time also keeping those in which a proton passes to a base. Some began on the nearby NH₂ groups, which was only tried for hydrogen halides. DFT relaxed 2 of the new forms, which gave the adsorbed complex.", "zero_point_terms": "They are harmonic, from the vibrations of 9 atoms at and around the reacting bonds, with all the others held. DFT's are from central differences of 0.03 Å, which soften the turning of an X–H, so that a free H₂'s or HF's reads up to about 200i cm⁻¹. "}, "known_errors": ["Where 17 saddles from the same search were set against experiments, mostly for small molecules on silicon and metals, r²SCAN+rVV10's energy from the gas was off by 0.38 eV on average (70% of their mean size), and too low in 16. Against seven measured activation energies of eliminations from silanes, halodisilanes and germanes in the gas, r²SCAN+rVV10 with zero-point terms was off by 0.18 eV on average (8%), and missed our mark on the changes between like reactions (0.28 eV off, or about 100% of their mean size). On those molecules ωB97M-V (7%) and CCSD(T) (5%) met our marks. The highest step of one atom's removal didn't predict the measured activation energies of eight whole etches of Si and SiO₂, and missed our mark. Three of those, all by halogens or their atoms, had a stage for which no path to a stable product was found, and the other five were off by 0.8 eV on average (about 80%). These checks, and any counts of repeated searches, are from calculations in our DFT code, another code. The quickest 26 of 28 steps that were searched afresh in both codes had the same sort of outcome, though in one a search found only a part of the path. Their r²SCAN+rVV10 barriers and other energies differed by a mean 0.018 eV (under 2%), and by at most 0.05 eV but for two reaction energies (0.13 and 0.28 eV), whose searches probably found different products. The other 2 weren't compared.", "In a random 44 steps with a whole barrier, a harder search from another seed moved that by a mean 0.04 eV (3%), and lowered no highest saddle by over 0.05 eV, but in two it found only a barrier 0.3 or 0.5 eV (5 or 48%) higher. Of eight with a partial or stray path, it lowered one by 1.05 eV (75% of those barriers' mean). Of 11 with no barrier, it gave a saddle in one. ", "Energies are electronic ones, extrapolated to no smearing, with no zero-point, thermal or entropy terms and no spin–orbit coupling. They hold for this slab and coverage, and the slab's size wasn't varied for this case.", "A lower adsorbed form may still lie nearby. ", "A surface that earlier steps prepared may not be in its lowest form. "], "doubts": ["This is one patch of 1.2 nm² of one glass, whose sites differ from each other and from other patches'. Its top has tetrahedra that share an edge, which may be unusually reactive.", "Some of these results are doubtful; see the notes after them."], "reacting_bonds": {"mechanism_searched": "The reacting Si atom gains F, and the O atom from which it parts gains H.", "site_and_mechanism": "directly", "bonds_to_form": ["Si82–F117", "O69–H118"], "bonds_to_break": ["F117–H118", "Si82–O69"]}, "outcome": "Two saddles were found on the path.", "values": [{"quantity": "barrier", "definition": "The energy of saddle 2 less that of the adsorbed complex. It's the path's largest rise from a minimum to a later saddle. The path itself starts 0.62 eV above the latter, and no barrier between those two was calculated.", "eV": {"r²SCAN+rVV10": 1.93, "HSE06-D3(BJ)": 2.0, "rev-vdW-DF2": 1.83, "RPBE": 2.09}, "agreement": "The slab's 3 methods with dispersion span 0.17 eV, or 9% of r²SCAN+rVV10's value.", "zero_point_term_to_add_eV": {"r²SCAN+rVV10": -0.05}}, {"quantity": "saddle's energy from the gas", "definition": "The energy of saddle 2 less that of the reactants apart. It's negative where the saddle lies below the gas's level.", "eV": {"r²SCAN+rVV10": 0.9, "HSE06-D3(BJ)": 1.04, "rev-vdW-DF2": 0.84, "RPBE": 1.41}, "agreement": "The slab's 3 methods with dispersion agree on the sign, and span 0.20 eV, or 22% of r²SCAN+rVV10's value. RPBE, without dispersion, has the same sign as r²SCAN+rVV10.", "zero_point_term_to_add_eV": {"r²SCAN+rVV10": 0.01}}, {"quantity": "reverse barrier", "definition": "The energy of saddle 2 less that of the path's end. It's the largest such rise on the way back from the path's end.", "eV": {"r²SCAN+rVV10": 1.13, "HSE06-D3(BJ)": 1.17, "rev-vdW-DF2": 1.03, "RPBE": 1.37}, "agreement": "The slab's 3 methods with dispersion span 0.14 eV, or 12% of r²SCAN+rVV10's value.", "zero_point_term_to_add_eV": {"r²SCAN+rVV10": -0.08}}, {"quantity": "adsorption energy", "definition": "The energy of the adsorbed complex less that of the reactants apart. It's negative where the gas binds, before it reacts. Only places near the reacting sites were searched.", "eV": {"r²SCAN+rVV10": -1.03, "HSE06-D3(BJ)": -0.96, "rev-vdW-DF2": -0.99, "RPBE": -0.67}, "agreement": "The slab's 3 methods with dispersion agree on the sign, and span 0.07 eV, or 7% of r²SCAN+rVV10's value. RPBE, without dispersion, has the same sign as r²SCAN+rVV10.", "zero_point_term_to_add_eV": {"r²SCAN+rVV10": 0.06}}, {"quantity": "reaction energy", "definition": "The energy of the path's end less that of the reactants apart. It's negative where the step releases energy. The product is the minimum in which this path ends, and may not be the lowest.", "eV": {"r²SCAN+rVV10": -0.23, "HSE06-D3(BJ)": -0.13, "rev-vdW-DF2": -0.2, "RPBE": 0.04}, "agreement": "The slab's 3 methods with dispersion agree on the sign, and span 0.10 eV, or 43% of r²SCAN+rVV10's value. RPBE, without dispersion, has the opposite sign to r²SCAN+rVV10.", "zero_point_term_to_add_eV": {"r²SCAN+rVV10": 0.09}}, {"quantity": "reaction energy to the lowest product found", "definition": "The same equation's energy, to the lowest product of a separate search over sites and conformers, which a learned potential proposed and DFT relaxed. No path to that product was calculated. This case's series take this value. Its route or site: directly. In it O69 is bonded to H118 and Si64; Si82 is bonded to F115, F114, F117 and N85; F117 is bonded to Si82; H118 is bonded to O69.", "eV": {"r²SCAN+rVV10": -0.74, "HSE06-D3(BJ)": -0.67, "rev-vdW-DF2": -0.74, "RPBE": -0.83}, "agreement": "The slab's 3 methods with dispersion agree on the sign, and span 0.07 eV, or 9% of r²SCAN+rVV10's value. RPBE, without dispersion, has the same sign as r²SCAN+rVV10."}], "rate_constants": {"about": "log₁₀ of rates in s⁻¹ over one saddle at one site, by harmonic transition-state theory. Each takes its method's energies, and r²SCAN+rVV10's quantum vibrations of the atoms that the zero-point terms cover, with those under 50 cm⁻¹ raised to that. The spread is that of the methods with dispersion. It isn't the whole error, since tunnelling, other paths, anharmonic motion and the other atoms' entropy are left out. None is given where a barrier is too low for the theory, or from a molecule that the method binds by under 3kT. They haven't been checked against measurements, and aren't rates of growth or etching.", "tables": [{"of": "From the gas over saddle 2. It's for a free site and an ideal gas at 1 Torr, and holds while adsorbed molecules mostly desorb again. None is given where they would mostly fill the site. ", "rates": [{"celsius": 250, "log10_per_second": {"r²SCAN+rVV10": -6.6, "HSE06-D3(BJ)": -8.0, "rev-vdW-DF2": -6.0, "RPBE": -11.6}, "spread_in_decades": 2.0}, {"celsius": 600, "log10_per_second": {"r²SCAN+rVV10": -3.2, "HSE06-D3(BJ)": -4.0, "rev-vdW-DF2": -2.8, "RPBE": -6.2}, "spread_in_decades": 1.2}]}, {"of": "From the adsorbed complex over saddle 2. The molecule can desorb instead, so this doesn't rank gases by how readily they react. ", "rates": [{"celsius": 25, "log10_per_second": {"r²SCAN+rVV10": -19.6, "HSE06-D3(BJ)": -20.8, "rev-vdW-DF2": -18.0, "RPBE": -22.3}, "spread_in_decades": 2.8}, {"celsius": 250, "log10_per_second": {"r²SCAN+rVV10": -5.9, "HSE06-D3(BJ)": -6.6, "rev-vdW-DF2": -5.0, "RPBE": -7.5}, "spread_in_decades": 1.6}, {"celsius": 600, "log10_per_second": {"r²SCAN+rVV10": 1.4, "HSE06-D3(BJ)": 1.0, "rev-vdW-DF2": 1.9, "RPBE": 0.5}, "spread_in_decades": 0.9}]}, {"of": "Backwards from the path's end over saddle 2.", "rates": [{"celsius": 25, "log10_per_second": {"r²SCAN+rVV10": -5.8, "HSE06-D3(BJ)": -6.6, "rev-vdW-DF2": -4.3, "RPBE": -10.0}, "spread_in_decades": 2.3}, {"celsius": 250, "log10_per_second": {"r²SCAN+rVV10": 1.7, "HSE06-D3(BJ)": 1.3, "rev-vdW-DF2": 2.6, "RPBE": -0.7}, "spread_in_decades": 1.3}, {"celsius": 600, "log10_per_second": {"r²SCAN+rVV10": 5.7, "HSE06-D3(BJ)": 5.4, "rev-vdW-DF2": 6.2, "RPBE": 4.3}, "spread_in_decades": 0.8}]}]}, "states": {"about": "All of these are r²SCAN+rVV10's, unless a key names another method. An atom's number is its place in the cell, and a bonded neighbour is any atom within about 1.3 times the sum of the covalent radii, which at a saddle can be a mere contact. Energies count from the surface before the step, with any arriving gas far away. An imaginary wavenumber is from DFT's curvature along a direction that the optimiser's model gave, so its size is roughly a lower limit. Stiff vibrations are the harmonic ones above 1300 cm⁻¹, of the atoms around the reacting bonds alone. A slab's gap and edges are those of the whole thin slab at its k-points, surface states and underside included, so they aren't the material's own. Where a molecule has no bound empty level, its LUMO is a state of its box. The dipole is the whole cell's, and is positive where its positive end is on top. Bader's charges are from VASP's smooth valence density, in basins that critic2 found, and in tests lay up to 0.23 e from those of our DFT code (about 6% of Si's, and 10% of H's). ", "in_order": [{"state": "the surface before the step", "is": "a minimum", "lengths_Å": {"Si82–O69": 1.62}, "stiff_vibrations_per_cm": [3520], "bonded_neighbours_Å": {"O69": "Si82 1.62, Si64 1.62", "Si82": "F115 1.58, F114 1.60, O69 1.62, N85 1.68"}, "bader_charges_e": {"O69": -1.63, "Si82": 3.23}, "gap_eV": {"r²SCAN+rVV10": 4.4, "HSE06-D3(BJ)": 5.13}, "band_edges_from_the_vacuum_eV": {"r²SCAN+rVV10": {"highest_filled": -5.51, "lowest_empty": -1.11}, "HSE06-D3(BJ)": {"highest_filled": -6.18, "lowest_empty": -1.05}}, "dipole_e_Å": -0.05, "angles_deg": {"Si82–O69–Si64": 124}}, {"state": "the arriving gas", "is": "a molecule of HF", "lengths_Å": {"F117–H118": 0.92}, "stiff_vibrations_per_cm": [4055], "bonded_neighbours_Å": {"F117": "H118 0.92", "H118": "F117 0.92"}, "bader_charges_e": {"F117": -0.77, "H118": 0.77}, "homo_lumo_gap_eV": {"r²SCAN+rVV10": 9.72, "HSE06-D3(BJ)": 10.73}}, {"state": "the adsorbed complex", "is": "a minimum off the path, the lowest that was found with the gas whole, which may lie at another site", "energy_eV": -1.03, "lengths_Å": {"F117–H118": 1.04, "H118–N111": 1.47, "F117–H110": 1.72}, "stiff_vibrations_per_cm": [2015, 3517], "bonded_neighbours_Å": {"H110": "O109 0.98", "N111": "H113 1.02, H112 1.02, Si84 1.76", "F117": "H118 1.04", "H118": "F117 1.04"}, "bader_charges_e": {"H110": 0.71, "N111": -1.61, "F117": -0.8, "H118": 0.69, "sum over the atoms from the gas": -0.11}, "gap_eV": {"r²SCAN+rVV10": 4.46, "HSE06-D3(BJ)": 5.26}, "dipole_e_Å": -0.16}, {"state": "the path's start", "is": "a minimum", "energy_eV": -0.41, "lengths_Å": {"Si82–F117": 3.9, "O69–H118": 4.13, "F117–H118": 0.94, "Si82–O69": 1.61}, "stiff_vibrations_per_cm": [3516, 3690], "bonded_neighbours_Å": {"O69": "Si82 1.61, Si64 1.63", "Si82": "F115 1.58, F114 1.63, O69 1.61, N85 1.67", "F117": "H118 0.94", "H118": "F117 0.94"}, "bader_charges_e": {"O69": -1.63, "Si82": 3.23, "F117": -0.79, "H118": 0.77, "sum over the atoms from the gas": -0.01}, "gap_eV": {"r²SCAN+rVV10": 4.46, "HSE06-D3(BJ)": 5.26}, "dipole_e_Å": -0.31}, {"state": "saddle 1", "is": "a saddle", "energy_eV": 0.66, "lengths_Å": {"Si82–F117": 3.34, "O69–H118": 2.21, "F117–H118": 0.93, "Si82–O69": 1.69}, "angles_deg": {"H118–F117–Si82": 32, "O69–Si82–F117": 68, "F117–H118–O69": 172, "Si82–O69–H118": 82}, "stiff_vibrations_per_cm": [3534, 3800], "bonded_neighbours_Å": {"O69": "Si64 1.63, Si82 1.69", "Si82": "F114 1.63, F115 1.66, O69 1.69, N85 1.75, N81 1.97", "F117": "H118 0.93", "H118": "F117 0.93"}, "bader_charges_e": {"O69": -1.63, "Si82": 3.22, "F117": -0.78, "H118": 0.75, "sum over the atoms from the gas": -0.03}, "gap_eV": {"r²SCAN+rVV10": 4.45, "HSE06-D3(BJ)": 5.25}, "dipole_e_Å": -0.37, "other_bonds_since_the_reactants": "N81–Si82 formed"}, {"state": "intermediate 1", "is": "a minimum", "energy_eV": 0.62, "lengths_Å": {"Si82–F117": 3.0, "O69–H118": 1.84, "F117–H118": 0.95, "Si82–O69": 1.73}, "other_bonds_since_the_reactants": "N81–Si82 formed"}, {"state": "saddle 2", "is": "a saddle", "energy_eV": 0.9, "lengths_Å": {"Si82–F117": 2.05, "O69–H118": 1.3, "F117–H118": 1.09, "Si82–O69": 1.97}, "angles_deg": {"H118–F117–Si82": 73, "O69–Si82–F117": 69, "F117–H118–O69": 143, "Si82–O69–H118": 73}, "imaginary_wavenumber_per_cm": 429, "stiff_vibrations_per_cm": [1843, 3493], "bonded_neighbours_Å": {"O69": "Si64 1.64, Si82 1.97", "Si82": "F115 1.63, F114 1.63, F117 2.05, N85 1.74, N81 1.94, O69 1.97", "F117": "H118 1.09, Si82 2.05", "H118": "F117 1.09"}, "bader_charges_e": {"O69": -1.55, "Si82": 3.22, "F117": -0.81, "H118": 0.69, "sum over the atoms from the gas": -0.12}, "gap_eV": {"r²SCAN+rVV10": 4.44, "HSE06-D3(BJ)": 5.25}, "dipole_e_Å": -0.43, "other_bonds_since_the_reactants": "N81–Si82 formed"}, {"state": "the path's end", "is": "a minimum", "energy_eV": -0.23, "lengths_Å": {"Si82–F117": 1.63, "O69–H118": 0.97, "F117–H118": 4.45, "Si82–O69": 3.19}, "stiff_vibrations_per_cm": [3477, 3664], "bonded_neighbours_Å": {"O69": "H118 0.97, Si64 1.61", "Si82": "F114 1.60, F115 1.60, F117 1.63, N85 1.71, N81 2.19", "F117": "Si82 1.63", "H118": "O69 0.97"}, "bader_charges_e": {"O69": -1.49, "Si82": 3.23, "F117": -0.86, "H118": 0.67, "sum over the atoms from the gas": -0.18}, "gap_eV": {"r²SCAN+rVV10": 4.46, "HSE06-D3(BJ)": 5.25}, "dipole_e_Å": -0.62, "other_bonds_since_the_reactants": "N81–Si82 formed"}]}, "structures": {"about": "Positions in Å of the reacting groups and the atoms that hold them, with the vacuum along +z. The minima and saddles are r²SCAN+rVV10's. The slab is periodic in its plane, so two bonded atoms may be printed a cell apart.", "the path's start": "Si64 3.73 3.36 13.62; O69 3.37 4.85 14.16; N81 0.37 4.54 15.23; Si82 3.16 5.23 15.72; N85 2.37 6.69 15.86; F114 4.65 5.46 16.33; F115 2.68 4.10 16.71; F117 5.84 4.72 18.51; H118 5.38 5.05 17.77", "saddle 1": "Si64 3.74 3.34 13.68; O69 3.26 4.72 14.39; N81 0.38 4.66 15.27; Si82 2.28 4.82 15.77; N85 2.21 6.57 15.79; F114 3.02 4.85 17.22; F115 2.08 3.19 16.01; F117 5.47 5.46 16.48; H118 4.82 5.32 15.83", "saddle 2": "Si64 3.71 3.36 13.62; O69 3.24 4.78 14.29; N81 0.42 4.64 15.29; Si82 2.23 4.91 15.97; N85 2.30 6.64 15.78; F114 1.83 5.02 17.54; F115 2.36 3.29 16.09; F117 4.24 5.01 16.32; H118 4.11 5.00 15.23", "the path's end": "Si64 3.76 3.39 13.61; O69 3.53 4.96 13.91; N81 0.20 4.69 15.36; Si82 1.92 5.10 16.66; N85 2.19 6.60 15.88; F114 0.77 5.01 17.78; F115 2.33 3.65 16.11; F117 3.18 5.23 17.68; H118 4.10 5.49 13.33"}, "notes_on_the_results": {"doubts": ["The path's start lies 0.62 eV above the adsorbed complex. No path up to it was converged, so a higher saddle may lie there."]}, "run_times": ["r²SCAN+rVV10 relaxation in VASP, with the learned potential PET-MAD choosing the steps (114 atoms): 455 s on 16 vCPUs (AMD EPYC).", "r²SCAN+rVV10 single point in VASP, after a rough start in RPBE, 21 runs (114 to 118 atoms): 174 to 344 s each on 32 vCPUs (AMD EPYC, Intel Xeon).", "search for the lowest product with the learned potential PET-MAD and D3(BJ), 2 runs (116 to 118 atoms): 592 to 616 s each on 16 vCPUs (AMD EPYC).", "r²SCAN+rVV10 relaxation in VASP, with the learned potential PET-MAD choosing the steps, 17 runs (114 to 118 atoms): 215 to 615 s each on 32 vCPUs (AMD EPYC, Intel Xeon).", "r²SCAN+rVV10 relaxation of a molecule in VASP, with the learned potential PET-MAD choosing the steps (2 atoms): 112 s on 8 vCPUs (AMD EPYC).", "r²SCAN+rVV10 single point of a molecule in VASP, after a rough start in RPBE (2 atoms): 94 s on 8 vCPUs (AMD EPYC).", "relaxations with the learned potential PET-MAD and D3(BJ) (116 atoms): 571 s on 8 vCPUs (AMD EPYC).", "search for the step's paths with the learned potential PET-MAD and D3(BJ) (118 atoms): 9,064 s on 16 vCPUs (AMD EPYC).", "starts for a second search with the learned potential PET-MAD and D3(BJ) (118 atoms): 555 s on 8 vCPUs (AMD EPYC).", "searches for saddles and their ends with a learned potential, and not DFT (118 atoms): 109 s on one shared H100.", "single points on a second search's paths with the learned potential PET-MAD and D3(BJ) (118 atoms): 167 s on 4 vCPUs (AMD EPYC).", "r²SCAN+rVV10 search for saddles and their ends in VASP, with the learned potential PET-MAD choosing the steps (118 atoms): 6,364 s on 32 vCPUs (AMD EPYC).", "first guesses at the step's saddles with the learned potential PET-MAD and D3(BJ) (118 atoms): 623 s on 16 vCPUs (AMD EPYC).", "relaxations with a learned potential, and not DFT (118 atoms): 64 s on one shared H100.", "checks of the proposed structures with the learned potential PET-MAD and D3(BJ) (118 atoms): 21 s on 8 vCPUs (Intel Xeon).", "rev-vdW-DF2 single point in VASP, after a rough start in RPBE, 7 runs (116 to 118 atoms): 153 to 236 s each on 16 vCPUs (AMD EPYC, Intel Xeon).", "RPBE single point in VASP, after a rough start in RPBE, 7 runs (116 to 118 atoms): 130 to 212 s each on 16 vCPUs (AMD EPYC, Intel Xeon).", "HSE06-D3(BJ) single point in VASP, after a rough start in RPBE, 7 runs (116 to 118 atoms): 260 to 439 s each on 32 vCPUs (AMD EPYC, Intel Xeon).", "rev-vdW-DF2 single point of a molecule in VASP, after a rough start in RPBE (2 atoms): 34 s on 8 vCPUs (AMD EPYC).", "RPBE single point of a molecule in VASP, after a rough start in RPBE (2 atoms): 20 s on 8 vCPUs (AMD EPYC).", "HSE06-D3(BJ) single point of a molecule in VASP, after a rough start in RPBE (2 atoms): 30 s on 8 vCPUs (AMD EPYC).", "r²SCAN+rVV10 force constants by finite differences in VASP, 6 runs (116 to 118 atoms): 3,290 to 3,984 s each on 32 vCPUs (AMD EPYC, Intel Xeon).", "r²SCAN+rVV10 force constants by finite differences in VASP (2 atoms): 263 s on 8 vCPUs (AMD EPYC).", "search for adsorbed complexes with the learned potential PET-MAD and D3(BJ), 2 runs (118 atoms): 617 to 668 s each on 16 vCPUs (AMD EPYC)."]}